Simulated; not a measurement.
{"formula": "Ir3S8", "space_group": "R-3", "property": "Raman spectrum", "method": {"name": "harmonic modes at Γ, from force constants by displacements in r²SCAN", "program": "The DFT code, with our own scripts for the modes and their symmetries", "known_error": "In our tests on 11 magnets with a gap, ten of them with a U, half of 62 measured Raman lines were met within 1.2%, and nine in ten within 3.8%."}, "notes": ["Only a few kinds of bond are examined in naming a mode's motion, so it may also stretch others.", "Scattering by magnons is left out.", "The k-points can move a metal's low modes far: in our tests a denser mesh raised one by half in one metal, and made a large imaginary one real in another.", "The values leave out spin–orbit coupling.", "The remaining notes are on the crystal's structure and ground state.", "The ground state's two gaps alone don't show whether spin–orbit coupling has inverted the bands.", "r²SCAN can choose the wrong magnetic order, or give one to a crystal that really has none."], "caution": "The crystal's structure or ground state is in some doubt; see the notes after the results.", "values": {"lines_allowed_by_symmetry": 8, "strongest_line_cm-1": null, "strongest_line_percent_of_area": null, "strongest_line_efficiency_1e-9_per_cm_per_sr": null, "total_efficiency_1e-9_per_cm_per_sr": null, "lines": [{"frequency_cm-1": 280, "symmetry": "Eg", "kinetic_energy_and_motion": "S 100%"}, {"frequency_cm-1": 292, "symmetry": "Ag", "kinetic_energy_and_motion": "S 100%"}, {"frequency_cm-1": 333, "symmetry": "Ag", "kinetic_energy_and_motion": "S 100%"}, {"frequency_cm-1": 362, "symmetry": "Eg", "kinetic_energy_and_motion": "S 100%"}, {"frequency_cm-1": 368, "symmetry": "Ag", "kinetic_energy_and_motion": "S 100%"}, {"frequency_cm-1": 417, "symmetry": "Eg", "kinetic_energy_and_motion": "S 100%"}, {"frequency_cm-1": 419, "symmetry": "Ag", "kinetic_energy_and_motion": "S 100%; stretches S–S"}, {"frequency_cm-1": 435, "symmetry": "Eg", "kinetic_energy_and_motion": "S 100%; stretches S–S"}], "optical_modes_by_where_symmetry_allows_them": {"Raman": "4Ag + 4Eg", "infrared": "6Au + 6Eu"}}, "structure": {"cell": {"a": 7.993, "c": 9.965}, "sites": [["Ir", "9d", 0.5, 0, 0.5], ["S", "6c", 0, 0, 0.129], ["S", "18f", 0.0207, 0.2641, 0.3678]], "relaxed_in": "r²SCAN", "starting_structure": "a calculated one from the Materials Project"}, "ground_state": {"method": "r²SCAN", "program": "dft", "energy_above_hull_meV_per_atom": 0, "magnetic_order": "antiferromagnetic"}, "notes_on_the_results": {"notes": ["The lines' areas aren't calculated. The DFT code gives a magnet's only in a GGA, and in PBEsol without a U this one has no gap, or almost none.", "A separate calculation of its harmonic spectrum, by frozen waves, found no imaginary mode at its own wavevectors.", "The remaining notes are on the crystal's structure and ground state.", "Learned potentials relaxed some other structures of this formula and put them higher, and DFT didn't calculate them, so one may still be lower.", "In r²SCAN, a gap as narrow as this crystal's is often half the real one, or less."]}, "run_times": {"this_property": ["r²SCAN finite-difference Γ-point phonons with their ground state (22 atoms, 320 k-points, spin-polarised): 43 min on 16 vCPUs (AMD EPYC).", "PBEsol single point (22 atoms, 3×3×3 k-mesh, spin-polarised): 17 s on 4 vCPUs (AMD EPYC).", "Together these used 12 vCPU-hours."]}}